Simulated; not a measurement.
{"formula": "KCo2Se2", "space_group": "I4/mmm", "property": "refractive index and optical absorption", "method": {"name": "r²SCAN by independent particles, moved to HSE06's gap, without excitons, local fields, phonons or spin–orbit coupling", "program": "The DFT code for HSE06 without symmetry, with its own PAW data, and the DFT code for the rest", "known_error": "We have no test on magnets, and in our tests on 54 other crystals with direct gaps over 1.2 eV, it missed the refractive index measured below the gap by 3% on average."}, "notes": ["HSE06 can open a false gap in a magnetic chalcogenide, pnictide or intermetallic compound of V, Cr, Fe, Co or Ni that is really a metal, or make a real gap far too wide: in one of our tests three times the measured one.", "The onsets share the error of HSE06's gap. In our tests on 44 magnetic insulators of 3d metals, HSE06 missed the measured gap, mostly an edge of absorption, by 0.7 eV on average, and was usually too wide.", "The remaining notes are on the crystal's structure and ground state.", "r²SCAN's large moments can open a gap in a chalcogenide or pnictide of Fe, Co or Ni that is really a metal, as FeSe is, though a real gap may also be over twice as wide.", "r²SCAN can choose the wrong magnetic order, or give one to a crystal that really has none.", "r²SCAN puts the magnetic metals Cr, Fe and Co too low in energy beside many of their compounds, so this crystal's energy above the hull may be too high."], "caution": "Some of these results are doubtful; see the notes after them.", "values": {"refractive_index_at_long_wavelengths": 2.9, "electronic_permittivity": 8.5, "refractive_index_at_589_nm": 3.65, "refractive_index_at_589_nm_by_polarisation": {"across c": 4.03, "along c": 2.7}, "birefringence_at_long_wavelengths": 0.687, "birefringence_at_589_nm": 1.448, "abbe_number": null, "onset_of_direct_absorption_at_1_per_μm_eV": 1.53, "onset_above_band_gap_eV": 0.11, "onset_of_direct_absorption_at_10_per_μm_eV": 1.77, "direct_absorption_at_589_nm_per_μm": 31, "efficiency_of_an_ideal_solar_cell_0.5_μm_thick_by_direct_absorption_percent": 28.2}, "structure": {"cell": {"a": 3.817, "c": 14.336}, "sites": [["K", "2a", 0, 0, 0], ["Co", "4d", 0, 0.5, 0.25], ["Se", "4e", 0, 0, 0.3561]], "relaxed_in": "r²SCAN", "starting_structure": "a calculated one from the Materials Project"}, "ground_state": {"method": "r²SCAN", "program": "dft", "energy_above_hull_meV_per_atom": 45, "magnetic_order": "antiferromagnetic", "kind_of_order_is_decided_in_this_method": false}, "notes_on_the_results": {"notes": ["Every transition is moved up by 0.94 eV, which makes the least direct gap 1.41 eV, as in HSE06. That is also its band gap. The spectrum's run in the DFT code moved the transitions up by 0.76 eV, and our own script moved them from there to HSE06's direct gap, keeping their dipoles and finding the change in ε₁ by the Kramers–Kronig relation.", "Those HSE06 gaps are of the lowest state from five starts without symmetry, on the same structure, which wasn't relaxed in that state. The spectrum's shape is still that of r²SCAN's own state, whose orbitals may be filled another way, so it's less sure than usual, above all near the edge.", "The transition across r²SCAN's least direct gap is weak: its Kane energy 2|p|²/m is 0.02 eV, as a mean over polarisations (0.00 across c and 0.06 along c). No transition at that point up to 3.0 eV higher has a mean Kane energy of 1 eV.", "Some polarisation reaches 1 per μm at 1.45 eV, and at 1.75 eV all of them do, a spread of 0.30 eV. By axis, it is first reached at 1.68 eV across c and 1.45 eV along c. In between, the strongest absorption falls back to 1.0 per μm, at 1.68 eV.", "Up to 8 eV, the mean ε₂, smoothed, has peaks of 11 at 2.3 eV, 5.2 at 3.5 eV and 7.3 at 6.1 eV.", "Light of 589 nm lies above the direct gap, so the index there is the real part of a complex one, which we haven't tested and which can change fast with the wavelength. The mean index doesn't rise from 656 nm to 486, where it is 3.31 and 2.76, so it has no Abbe number.", "The mean indices, the absorption, its onsets and the efficiency are from n and k averaged over the three principal polarisations, whose permittivities are the eigenvalues of the complex tensor. The electronic permittivity is the mean of those eigenvalues in the static limit, and so needn't be the mean index squared. At 589 nm the three polarisations have indices of 2.70, 4.10 and 4.15, and coefficients 4πk/λ of 3.8, 65 and 24 per μm. The calculated state has less symmetry than the space group, so the principal polarisations aren't those that the space group singles out, and this spectrum is that of one domain. A figure across c is from ε averaged over that plane. The onsets that are given for single polarisations are for linear ones, which needn't be these. Where the polarisations differ much, a real film or powder can be far from their mean, depending on its grains' size and orientation.", "Sunlight (AM1.5G) offers 32.3 mA/cm² above the band gap of 1.41 eV, of which a film 500 nm thick on a mirror, with no reflection at its front, absorbs 27.5. With only the radiative loss of a perfect absorber with that gap, a film's efficiency would be 28.2%. That is as uncertain as the absorption near the edge.", "The shift exceeds the gap that it corrects, so the strength of the absorption near the edge is uncertain. Where that absorption is strong, the index is uncertain too, even at long wavelengths. In a magnet one shift for all transitions is crude, and those within an ion's own shell, which colour many such crystals, are missing. Its magnetic order, with its orbitals, has less symmetry than the given structure, and so adds to any difference between polarisations. Domains, or warmth, would average that part out.", "The order of its spins splits polarisations that the given structure makes alike, so the spread of the onsets is unsure, and the birefringence may owe something to that order.", "The remaining notes are on the crystal's structure and ground state.", "In its magnetic order, a distortion strains the crystal by up to 0.4% and shifts atoms by up to 0.09 Å, which is averaged out in the structure that is given."]}, "run_times": {"this_property": ["HSE06 single point with band energies (20 atoms, 24 k-points, bands at 2 k-points, spin-polarised): 3.1 min on 16 vCPUs (AMD EPYC).", "HSE06 single point with band energies (20 atoms, 24 k-points, spin-polarised, from the usual start, bands at 2 k-points): 2.6 min on 16 vCPUs (Intel Xeon).", "HSE06 search for a lower state (20 atoms, 24 k-points, spin-polarised, without symmetry, with all 5 starts and their SCFs on moved atoms, bands at 2 k-points): 2.5 h on 16 vCPUs (Intel Xeon).", "r²SCAN single point with independent-particle optics, 2 runs (20 atoms, 288 k-points, spin-polarised): 1.8 min (1 k-point for the optics, 65 empty bands) and 55 min (120 empty bands) on 16 vCPUs (AMD EPYC).", "Together these used 57 vCPU-hours.", "Of these, the runs added for an absorption spectrum (methods run: r²SCAN) used 15 vCPU-hours.", "A calculation may also rest on runs that weren't added for it."]}}